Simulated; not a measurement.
{"formula": "Pd5Au2Sn", "space_group": "I4/mmm", "property": "Mössbauer parameters", "of": {"nucleus": "119Sn"}, "method": {"name": "r²SCAN", "program": "dft", "known_error": "In our tests its isomer shifts missed 27 measured ones by 0.12 mm/s on average, and its splittings were typically a quarter off, and too large for tin(II)."}, "notes": ["The parameters are for atoms at rest. Velocities are for the γ ray of 23.87 keV. The splitting has the sign of eQVzz, for the excited level's tabulated quadrupole moment Q of −132 mb (Stone, IAEA, INDC(NDS)-0833, 2021).", "The isomer shift is against CaSnO₃ or SnO₂, from the density at the nucleus by a straight line that is fitted to the measured shifts of 27 sites. How well it ranks similar crystals hasn't been tested.", "Spin–orbit coupling is left out, which can move the gradients at and beside Au and Sn. In our tests it moved some heavy elements' by next to nothing, and Bi's in Bi₂Se₃ by over half."], "structure": {"cell": {"a": 4.124, "c": 15.127}, "sites": [["Pd", "2a", 0, 0, 0], ["Pd", "8g", 0, 0.5, 0.1221], ["Au", "4e", 0, 0, 0.2487], ["Sn", "2b", 0, 0, 0.5]], "relaxed_in": "r²SCAN", "starting_structure": "a calculated one from the Alexandria database"}, "values": {"sites": {"Sn": {"isomer_shift_mm_per_s": 1.55, "quadrupole_splitting_mm_per_s": 0.3, "Vzz_1e21_V_per_m2": -3.61, "asymmetry": 0, "Vzz_axis": "along c"}}}, "ground_state": {"method": "r²SCAN", "program": "dft", "energy_above_hull_meV_per_atom": 0, "magnetic_order": "none"}, "notes_on_the_results": {"notes": ["By Löwdin's projections, Sn's valence shell holds 1.37 s and 2.51 p electrons, of which the p orbital along the axis of Vzz holds 0.87 electrons, and the two across it 0.82 each on average. These counts move charge from anions to cations, so they compare only between sites with like neighbours, and to about 0.03 electron. In our tests an imbalance of under 0.2 electron followed the gradient poorly. In a few test crystals an s electron was worth about +3.6 mm/s of shift, and a p electron −0.4."]}, "run_times": {"this_property": ["r²SCAN single point with electric field gradients (8 atoms, 3,087 k-points): 14 s on 16 vCPUs (AMD EPYC).", "r²SCAN single point with electric field gradients (8 atoms, 1,728 k-points): 35 s on 4 vCPUs (AMD EPYC).", "r²SCAN single point (8 atoms, 800 k-points): 24 s on 4 vCPUs (AMD EPYC).", "Together these used 7.7 vCPU-minutes."]}}